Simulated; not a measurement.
{"formula": "Cs3Nb2AsSe11", "space_group": "Cc", "property": "the gap in a hybrid whose share of exact exchange follows the crystal's screening", "method": {"name": "a dielectric-dependent hybrid, starting from the crystal as relaxed in r²SCAN+rVV10", "program": "dft", "run_in": "DD-r²SCANH with spin–orbit coupling", "in_general": "DD-r²SCANH is r²SCAN with a share 1/ε∞ of exact exchange at every range. Elements beyond Ni bring spin–orbit coupling, except beside some lanthanides. Zero-point motion, narrowing wide gaps by up to 1 eV, is omitted. Allowing for both, over 39 solids (Riemelmoser et al., 2026, Nat. Commun. 17, 8323) its mean error was 0.1 eV for gaps under 4.5 eV and 0.4 above. HSE06 rivals it only below 2 eV. The DFT code gives the permittivity and the levels, and our own scripts find the band edges among them.", "caveats": ["This hybrid has no fitted number, but its authors chose r²SCAN as its base by agreement with measured band gaps, and this crystal may have been among those compared."]}, "caution": "Some of these results are doubtful; see the notes after them.", "structure": {"cell": {"a": 15.275, "b": 13.748, "c": 10.223, "beta": 98.51}, "sites": [["Cs", "4a", 0, 0.0682, 0], ["Cs", "4a", 0.1064, 0.4217, 0.7595], ["Cs", "4a", 0.2501, 0.0761, 0.6695], ["Nb", "4a", 0.1967, 0.2325, 0.2742], ["Nb", "4a", 0.3784, 0.2998, 0.0877], ["As", "4a", 0.4628, 0.1658, 0.8279], ["Se", "4a", 0.0268, 0.1659, 0.6712], ["Se", "4a", 0.0874, 0.31, 0.0856], ["Se", "4a", 0.1132, 0.3379, 0.4324], ["Se", "4a", 0.1305, 0.0868, 0.3299], ["Se", "4a", 0.2024, 0.2122, 0.0195], ["Se", "4a", 0.2929, 0.4608, 0.029], ["Se", "4a", 0.3005, 0.4055, 0.2478], ["Se", "4a", 0.3229, 0.2586, 0.4736], ["Se", "4a", 0.3638, 0.1716, 0.2918], ["Se", "4a", 0.3907, 0.1115, 0.013], ["Se", "4a", 0.3954, 0.3221, 0.8352]], "relaxed_in": "r²SCAN+rVV10", "starting_structure": "a measured one from the Crystallography Open Database"}, "values": {"band_gap_by_DD-r²SCANH_in_eV": 2.26, "excess_of_the_least_direct_gap_over_the_band_gap_by_DD-r²SCANH_in_eV": 0.11, "electronic_permittivity_by_r²SCAN": 6.11}, "notes_on_the_results": {"notes": ["The DFT code calculated the crystal as relaxed in r²SCAN+rVV10, with no atom moved, in the dielectric-dependent hybrid DD-r²SCANH, which here is r²SCAN with 16.4% exact exchange at every range.", "That share is the inverse of the electronic permittivity, which by perturbation theory in r²SCAN is 6.11, the mean of the principal values 4.96, 5.11 and 8.26. One share is a rough description of screening that differs so much by direction.", "Band gap in DD-r²SCANH, with spin–orbit coupling: 2.26 eV, indirect, from Γ to a point near k = (0.89, 0, −0.56). The least direct gap is 2.38 eV, at a point near k = (0.87, 0.04, −0.54). Without the coupling the band gap is 2.28 eV. The change that the coupling makes was found on a coarser k-mesh. Here k is in the reciprocal axes of the conventional cell."]}, "run_times": {"this_calculation": ["r²SCAN DFPT permittivity and Born charges with their ground state (34 atoms, 18 k-points, further k-points of its own for the field's response): 3.0 min on 16 vCPUs (AMD EPYC).", "r²SCAN-based global hybrid single point with band energies, 2 runs (34 atoms): 6.3 min (4 k-points, bands at 5 k-points) and 13 min (9 k-points, bands at 7 k-points) on 32 vCPUs (Intel Xeon).", "r²SCAN+SOC single point with band energies (34 atoms, 9 k-points, with a search for the band edges over many further k-points): 70 s on 16 vCPUs (AMD EPYC).", "r²SCAN-based global hybrid+SOC single point with band energies (34 atoms, 4 k-points, bands at 3 k-points): 37 min on 32 vCPUs (AMD EPYC).", "Together these used 31 vCPU-hours."]}}